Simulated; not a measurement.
{"material": "amorphous Sc₂O₃ on monolayer WS₂", "family": "amorphous insulators on monolayer channels", "design": {"channel": "WS2", "host": "Sc", "guest": null, "share": 0.3, "nitrogen": 0}, "what": "one periodic stack of amorphous Sc₂O₃ and monolayer WS₂, with two interfaces", "formula": "Sc46W12H8O73S24", "method": "A stack is periodic, with one perfect trigonal prismatic sheet of 12 formula units between the two faces of a film of the insulator. The film was melted and quenched alone by the learned potential PET-MAD, with every mass set to 25 u, and four hydrogens on each face, which extra anions balance (two H₂O in an oxide). Restraints kept it within 21 Å, the anions apart, and each hydrogen on an anion near its face. That potential, with D3's dispersion, laid the sheet on the film and set the stack's height. Then r²SCAN+rVV10 relaxed its atoms for up to about eight steps at Γ, and r²SCAN at one other k-point lined up the sheet and the film's middle by the potentials at their atoms. The insulator's edges are medians over 6 cells of the glass alone, which PET-MAD quenched and r²SCAN relaxed. They are from PBE0 with 1/ε∞ of exact exchange, in one snapshot of PET-MAD's zero-point and 300 K vibrations. The sheet is cut from the 2H crystal, as r²SCAN+rVV10 relaxes that. Its edges are the free sheet's in HSE06, each moved as spin–orbit coupling moves r²SCAN's. The code is our DFT code, but for the crystal, the spin–orbit shifts and the glass's ε∞, which are VASP's.", "check_against_measurements": {"summary": "This method failed its check, against 20 barriers for holes by photoemission on MoS₂ and WS₂ of one or more layers. A change of insulator was 1.31 eV off (root mean square), where 0.5 was allowed and predicting no change gives 1.28. The values were 1.0 eV off, and the worst, one each of TiO₂ and ZnO, 2.5 eV. Three changes of channel on silica were 0.95 eV off, against 0.57. Six conduction edges by internal photoemission were from 0.4 eV too low to 1.4 eV too high. These figures are from before hydrogen was tethered to the anions in the melt. The channel's gap, which the barrier for electrons subtracts, is unchecked, as are the density, the permittivity and the bonds.", "properties": {}}, "caveats": ["The barriers rest on the dipoles of the film's faces, which the potential and the assumed amount of hydrogen set, and the standard errors leave that out. The potential feels no long-range field, and nothing keeps a film unpolarised. So a stack's barriers are for the film's middle, between faces whose own can differ by 2 eV. An insulator that is grown on a sheet may meet it quite differently, and its screening of the sheet's gap isn't included.", "A stack has a gap if r²SCAN gives it over 0.3 eV at its one k-point. The others are averaged in, and the mean is unsound if they are the majority.", "By our own rule, a cell is partly crystallised if its cations' strongest Bragg peak is over half a perfect crystal's. Glassy ones have 0.15 to 0.4 of it, and some lie between.", "The hybrid's gaps of these glasses can miss those of real films by about 2 eV either way. Silica's is 9.9 eV against a measured 8.9 (Afanas'ev and Stesmans, 2000).", "The quick quench leaves defects in some films, such as molecules of water, or silicon with under four anions."], "this_stack": {"electron_barrier_ev": 2.025, "hole_barrier_ev": 1.662, "r2scan_gap_at_one_k_point_ev": 2.372}, "mean_of_all_stacks": {"electron_barrier_ev": 2.327, "hole_barrier_ev": 1.36, "percent_with_a_gap": 100.0}, "partly_crystallised": false, "strongest_bragg_peak_of_the_cations": 0.287, "closest_pair_across_without_hydrogen": {"atoms": "S–O", "angstrom": 2.85}, "hydrogens_on_no_anion": 0, "oxygens_with_two_or_more_hydrogens": 0, "quench_ps": 14.7, "structure_from_learned_potential": {"lattice_angstrom": [[10.97, 0.0, 0.0], [-5.485, 9.5, 0.0], [0.0, 0.0, 22.344]], "sites_fractional": [["W", 0.1465, 0.6683, 0.0718], ["S", 0.814, 0.3337, 0.0019], ["S", 0.8141, 0.3338, 0.1414], ["W", 0.3152, 0.0015, 0.0735], ["S", 0.9802, 0.6672, 0.0019], ["S", 0.9807, 0.6672, 0.1421], ["W", 0.1478, 0.1669, 0.0723], ["S", 0.8148, 0.8335, 0.0017], ["S", 0.8136, 0.8331, 0.1417], ["W", 0.3156, 0.5004, 0.0706], ["S", 0.9814, 0.1663, 0.0016], ["S", 0.9803, 0.1665, 0.1412], ["W", 0.4808, 0.834, 0.0721], ["S", 0.1475, 0.501, 0.0014], ["S", 0.1494, 0.5022, 0.139], ["W", 0.4804, 0.3334, 0.0722], ["S", 0.1485, 0.0001, 0.0029], ["S", 0.1473, 0.9995, 0.1426], ["W", 0.6477, 0.6671, 0.0716], ["S", 0.3138, 0.3321, 0.0016], ["S", 0.314, 0.3349, 0.1418], ["W", 0.8141, 0.9998, 0.0716], ["S", 0.4817, 0.6685, 0.0013], ["S", 0.4815, 0.6675, 0.1407], ["W", 0.6472, 0.1667, 0.0721], ["S", 0.3135, 0.8356, 0.0041], ["S", 0.3142, 0.8333, 0.1427], ["W", 0.8146, 0.5009, 0.0722], ["S", 0.4802, 0.1662, 0.0025], ["S", 0.4822, 0.1685, 0.1428], ["W", 0.9808, 0.8331, 0.0723], ["S", 0.6479, 0.5002, 0.002], ["S", 0.6473, 0.5011, 0.1417], ["W", 0.9802, 0.3328, 0.071], ["S", 0.6472, 0.0001, 0.0019], ["S", 0.6474, 0.9999, 0.1416], ["O", 0.327, 0.6367, 0.7966], ["O", 0.6652, 0.5325, 0.7762], ["O", 0.1902, 0.41, 0.6358], ["Sc", 0.7775, 0.9104, 0.4539], ["O", 0.8312, 0.3179, 0.4599], ["O", 0.6277, 0.4565, 0.6514], ["O", 0.3226, 0.5644, 0.2654], ["O", 0.3882, 0.837, 0.8763], ["Sc", 0.3393, 0.6201, 0.4547], ["Sc", 0.8906, 0.4845, 0.5159], ["O", 0.6887, 0.8253, 0.7269], ["Sc", 0.9885, 0.8963, 0.7996], ["O", 0.9625, 0.0296, 0.8469], ["O", 0.7685, 0.6131, 0.3662], ["O", 0.0778, 0.3253, 0.7492], ["Sc", 0.1064, 0.0217, 0.4181], ["O", 0.3457, 0.5764, 0.5517], ["Sc", 0.9487, 0.0263, 0.5658], ["O", 0.8302, 0.2111, 0.3419], ["O", 0.7059, 0.0464, 0.44], ["Sc", 0.6251, 0.5581, 0.4295], ["O", 0.4616, 0.5472, 0.7131], ["Sc", 0.5969, 0.2607, 0.6501], ["O", 0.6043, 0.6619, 0.6142], ["O", 0.5091, 0.219, 0.7436], ["O", 0.8218, 0.5218, 0.2482], ["Sc", 0.294, 0.3375, 0.385], ["O", 0.0134, 0.5307, 0.6698], ["Sc", 0.6932, 0.6503, 0.7017], ["O", 0.8987, 0.7208, 0.8567], ["O", 0.6993, 0.4627, 0.4846], ["O", 0.4993, 0.8682, 0.2999], ["O", 0.7383, 0.9549, 0.5438], ["O", 0.2275, 0.1345, 0.3457], ["O", 0.4422, 0.5484, 0.3989], ["Sc", 0.1531, 0.5281, 0.3185], ["O", 0.437, 0.9142, 0.7464], ["Sc", 0.4919, 0.6915, 0.3223], ["O", 0.4796, 0.3201, 0.4132], ["O", 0.9548, 0.1835, 0.5076], ["Sc", 0.0062, 0.6893, 0.3778], ["O", 0.9035, 0.7303, 0.7254], ["Sc", 0.1331, 0.9479, 0.2854], ["O", 0.4568, 0.3901, 0.554], ["O", 0.8011, 0.3734, 0.8143], ["Sc", 0.6672, 0.5155, 0.2881], ["O", 0.083, 0.0745, 0.7414], ["O", 0.9738, 0.4927, 0.3556], ["O", 0.2578, 0.0179, 0.518], ["O", 0.1897, 0.7771, 0.5915], ["O", 0.0821, 0.643, 0.7869], ["O", 0.9107, 0.1309, 0.6422], ["O", 0.9609, 0.9173, 0.4875], ["Sc", 0.8646, 0.5688, 0.7955], ["Sc", 0.4731, 0.3871, 0.7551], ["Sc", 0.4758, 0.7411, 0.7293], ["Sc", 0.6736, 0.5552, 0.5635], ["O", 0.4386, 0.3757, 0.2927], ["Sc", 0.3877, 0.9622, 0.4656], ["O", 0.1498, 0.1777, 0.5841], ["Sc", 0.1175, 0.2243, 0.6776], ["O", 0.3221, 0.2536, 0.6766], ["Sc", 0.6733, 0.2007, 0.7802], ["Sc", 0.4046, 0.4622, 0.6283], ["Sc", 0.6507, 0.2796, 0.4191], ["Sc", 0.025, 0.7414, 0.6554], ["O", 0.2107, 0.9318, 0.687], ["O", 0.2185, 0.8939, 0.4094], ["O", 0.6727, 0.8279, 0.3757], ["Sc", 0.9134, 0.3324, 0.6366], ["Sc", 0.1951, 0.5955, 0.6024], ["Sc", 0.658, 0.0144, 0.3519], ["O", 0.3394, 0.0216, 0.2738], ["O", 0.6486, 0.688, 0.2732], ["O", 0.1353, 0.7482, 0.301], ["Sc", 0.4013, 0.2363, 0.4976], ["O", 0.8881, 0.6353, 0.5769], ["Sc", 0.0581, 0.8126, 0.5264], ["Sc", 0.274, 0.8184, 0.8076], ["O", 0.1916, 0.946, 0.8131], ["Sc", 0.8186, 0.8463, 0.3131], ["O", 0.2961, 0.6798, 0.6812], ["Sc", 0.7328, 0.0133, 0.692], ["O", 0.1661, 0.4316, 0.452], ["O", 0.7557, 0.2992, 0.5825], ["O", 0.307, 0.2646, 0.8059], ["O", 0.3024, 0.679, 0.373], ["O", 0.0057, 0.3587, 0.2525], ["O", 0.0312, 0.4384, 0.5584], ["Sc", 0.1411, 0.531, 0.7392], ["Sc", 0.2392, 0.0605, 0.6109], ["Sc", 0.8399, 0.3776, 0.2909], ["O", 0.2229, 0.2235, 0.4607], ["O", 0.5439, 0.1569, 0.4914], ["Sc", 0.5533, 0.7779, 0.5614], ["Sc", 0.4318, 0.1868, 0.3243], ["Sc", 0.9786, 0.1629, 0.2963], ["O", 0.4378, 0.0889, 0.6177], ["O", 0.7335, 0.2124, 0.6931], ["Sc", 0.373, 0.8997, 0.6589], ["O", 0.9957, 0.002, 0.2604], ["O", 0.4956, 0.0618, 0.379], ["Sc", 0.965, 0.2631, 0.4177], ["Sc", 0.151, 0.3393, 0.5322], ["Sc", 0.7357, 0.143, 0.5181], ["O", 0.6501, 0.6974, 0.494], ["O", 0.1266, 0.3342, 0.3451], ["O", 0.992, 0.8608, 0.3549], ["O", 0.5527, 0.8892, 0.6402], ["O", 0.0134, 0.6572, 0.4679], ["O", 0.7562, 0.071, 0.7826], ["O", 0.6463, 0.32, 0.3256], ["Sc", 0.1022, 0.2058, 0.812], ["Sc", 0.2839, 0.0931, 0.7505], ["O", 0.9449, 0.0656, 0.386], ["O", 0.7693, 0.0015, 0.2757], ["Sc", 0.3314, 0.8687, 0.3322], ["O", 0.0246, 0.9046, 0.6046], ["O", 0.4333, 0.8181, 0.4939], ["H", 0.382, 0.381, 0.2608], ["H", 0.0361, 0.3848, 0.2116], ["H", 0.3454, 0.5844, 0.2236], ["H", 0.716, 0.9674, 0.2391], ["H", 0.8356, 0.7149, 0.8879], ["H", 0.7948, 0.031, 0.8107], ["H", 0.3488, 0.6467, 0.8389], ["H", 0.397, 0.8792, 0.9147]]}, "structure_after_r2scan": {"lattice_angstrom": [[10.97, 0.0, 0.0], [-5.485, 9.5, 0.0], [0.0, 0.0, 22.344]], "sites_fractional": [["W", 0.1272, 0.67, 0.0625], ["S", 0.7943, 0.336, 0.9917], ["S", 0.7947, 0.3347, 0.1322], ["W", 0.2945, 0.0025, 0.0627], ["S", 0.961, 0.6683, 0.9923], ["S", 0.9609, 0.6692, 0.1331], ["W", 0.1277, 0.1682, 0.0617], ["S", 0.7951, 0.8349, 0.9914], ["S", 0.7944, 0.8354, 0.1322], ["W", 0.2952, 0.5021, 0.0612], ["S", 0.9614, 0.1686, 0.9912], ["S", 0.9605, 0.1672, 0.1316], ["W", 0.4598, 0.8353, 0.0619], ["S", 0.1278, 0.5032, 0.9915], ["S", 0.1293, 0.5032, 0.1308], ["W", 0.4613, 0.3356, 0.0618], ["S", 0.1282, 0.0015, 0.9917], ["S", 0.1282, 0.0021, 0.1326], ["W", 0.6282, 0.6688, 0.0619], ["S", 0.2944, 0.3348, 0.9912], ["S", 0.2945, 0.3355, 0.132], ["W", 0.7946, 0.0015, 0.0614], ["S", 0.4617, 0.6695, 0.9913], ["S", 0.4615, 0.6691, 0.1315], ["W", 0.628, 0.1693, 0.062], ["S", 0.292, 0.8359, 0.9929], ["S", 0.2945, 0.8357, 0.1332], ["W", 0.7947, 0.5022, 0.0627], ["S", 0.4609, 0.1683, 0.9918], ["S", 0.4621, 0.1701, 0.1326], ["W", 0.9614, 0.8352, 0.0622], ["S", 0.6287, 0.5023, 0.9917], ["S", 0.6273, 0.5021, 0.1325], ["W", 0.9607, 0.3346, 0.0615], ["S", 0.6276, 0.0025, 0.9918], ["S", 0.6276, 0.0016, 0.1319], ["O", 0.333, 0.6346, 0.7984], ["O", 0.6726, 0.5324, 0.7796], ["O", 0.1945, 0.4119, 0.6423], ["Sc", 0.7827, 0.9115, 0.4572], ["O", 0.8369, 0.3197, 0.4624], ["O", 0.6359, 0.4582, 0.6551], ["O", 0.3289, 0.5589, 0.2657], ["O", 0.4098, 0.8369, 0.8793], ["Sc", 0.341, 0.6197, 0.4561], ["Sc", 0.8956, 0.4835, 0.5196], ["O", 0.6953, 0.8255, 0.7293], ["Sc", 0.9974, 0.8948, 0.8033], ["O", 0.9701, 0.027, 0.851], ["O", 0.7749, 0.6124, 0.3679], ["O", 0.082, 0.3229, 0.7538], ["Sc", 0.1119, 0.0211, 0.4228], ["O", 0.3469, 0.5727, 0.5539], ["Sc", 0.9538, 0.027, 0.5693], ["O", 0.8344, 0.2102, 0.3441], ["O", 0.7132, 0.0488, 0.4426], ["Sc", 0.6311, 0.5597, 0.4321], ["O", 0.4687, 0.547, 0.7166], ["Sc", 0.6026, 0.2613, 0.6528], ["O", 0.6066, 0.6604, 0.6174], ["O", 0.5151, 0.2191, 0.7459], ["O", 0.8132, 0.507, 0.2451], ["Sc", 0.2976, 0.3377, 0.3894], ["O", 0.0187, 0.5308, 0.6734], ["Sc", 0.6997, 0.6494, 0.7054], ["O", 0.9013, 0.7176, 0.8592], ["O", 0.7044, 0.4635, 0.4878], ["O", 0.5033, 0.866, 0.3032], ["O", 0.7422, 0.9562, 0.5473], ["O", 0.2323, 0.1357, 0.3503], ["O", 0.4473, 0.5492, 0.4022], ["Sc", 0.157, 0.5238, 0.3183], ["O", 0.4394, 0.9137, 0.7499], ["Sc", 0.4965, 0.6896, 0.325], ["O", 0.4842, 0.321, 0.417], ["O", 0.9589, 0.1827, 0.5099], ["Sc", 0.0091, 0.6874, 0.3804], ["O", 0.9107, 0.73, 0.7287], ["Sc", 0.1386, 0.9506, 0.2912], ["O", 0.4638, 0.3874, 0.559], ["O", 0.8075, 0.3713, 0.8158], ["Sc", 0.6707, 0.5136, 0.2901], ["O", 0.0911, 0.0738, 0.7457], ["O", 0.9787, 0.4935, 0.3543], ["O", 0.2621, 0.0179, 0.5201], ["O", 0.1958, 0.7773, 0.5942], ["O", 0.0908, 0.6428, 0.7904], ["O", 0.917, 0.1314, 0.6456], ["O", 0.9655, 0.9177, 0.4913], ["Sc", 0.8728, 0.5671, 0.7976], ["Sc", 0.4793, 0.387, 0.7593], ["Sc", 0.4829, 0.7412, 0.7311], ["Sc", 0.6789, 0.5559, 0.567], ["O", 0.4436, 0.379, 0.2972], ["Sc", 0.3936, 0.9629, 0.468], ["O", 0.1557, 0.1797, 0.5877], ["Sc", 0.1227, 0.224, 0.6822], ["O", 0.3284, 0.2549, 0.6803], ["Sc", 0.6777, 0.1988, 0.7825], ["Sc", 0.4077, 0.46, 0.6324], ["Sc", 0.6559, 0.2816, 0.4224], ["Sc", 0.0316, 0.7423, 0.659], ["O", 0.2161, 0.9327, 0.6893], ["O", 0.2242, 0.8949, 0.4116], ["O", 0.6764, 0.8263, 0.3792], ["Sc", 0.9191, 0.3322, 0.6404], ["Sc", 0.1996, 0.5944, 0.6053], ["Sc", 0.6618, 0.014, 0.3549], ["O", 0.3447, 0.0249, 0.2771], ["O", 0.6543, 0.6882, 0.2761], ["O", 0.1377, 0.7536, 0.3033], ["Sc", 0.4076, 0.2364, 0.5013], ["O", 0.8946, 0.6365, 0.5802], ["Sc", 0.0623, 0.811, 0.5301], ["Sc", 0.2838, 0.8156, 0.8133], ["O", 0.2007, 0.9431, 0.8164], ["Sc", 0.8239, 0.8456, 0.3172], ["O", 0.3023, 0.6806, 0.6836], ["Sc", 0.7382, 0.013, 0.6947], ["O", 0.1699, 0.4295, 0.4537], ["O", 0.7613, 0.3, 0.5854], ["O", 0.3135, 0.263, 0.8101], ["O", 0.303, 0.6746, 0.3736], ["O", 0.0055, 0.3524, 0.2519], ["O", 0.036, 0.4362, 0.5619], ["Sc", 0.1484, 0.5291, 0.7418], ["Sc", 0.2454, 0.0619, 0.614], ["Sc", 0.8409, 0.3732, 0.2921], ["O", 0.228, 0.225, 0.4651], ["O", 0.5503, 0.157, 0.4944], ["Sc", 0.5577, 0.7765, 0.5639], ["Sc", 0.4363, 0.189, 0.3283], ["Sc", 0.9823, 0.1611, 0.2991], ["O", 0.443, 0.089, 0.6203], ["O", 0.7382, 0.2103, 0.6957], ["Sc", 0.3771, 0.8985, 0.6619], ["O", 0.0004, 0.0012, 0.263], ["O", 0.4998, 0.0618, 0.3819], ["Sc", 0.9678, 0.2617, 0.4202], ["Sc", 0.1562, 0.338, 0.5341], ["Sc", 0.7399, 0.1435, 0.5213], ["O", 0.6558, 0.6977, 0.4975], ["O", 0.1318, 0.3342, 0.3465], ["O", 0.9957, 0.8614, 0.3601], ["O", 0.5577, 0.8878, 0.6441], ["O", 0.0176, 0.6561, 0.4707], ["O", 0.7579, 0.0672, 0.786], ["O", 0.6513, 0.3215, 0.3296], ["Sc", 0.1083, 0.2038, 0.8159], ["Sc", 0.2919, 0.0919, 0.7545], ["O", 0.9497, 0.0657, 0.389], ["O", 0.7726, 0.9999, 0.2788], ["Sc", 0.3352, 0.8689, 0.3344], ["O", 0.0308, 0.9058, 0.6077], ["O", 0.4388, 0.8175, 0.4953], ["H", 0.3864, 0.399, 0.2704], ["H", 0.0322, 0.3762, 0.2104], ["H", 0.354, 0.5871, 0.2246], ["H", 0.7168, 0.9534, 0.2439], ["H", 0.8235, 0.7077, 0.8827], ["H", 0.7963, 0.0269, 0.8138], ["H", 0.3589, 0.6351, 0.8397], ["H", 0.4841, 0.9105, 0.9024]]}, "definitions": "The barrier for holes is the channel's valence edge less the insulator's, and that for electrons is the insulator's conduction edge less the channel's. By our own rule, the glass's valence edge passes over one filled level for every 20 anions, which in oxides usually puts it 0.2 to 0.7 eV under the highest, and with nitrogen can put it further. Its conduction edge passes over up to as many empty levels that are spread over fewer than ten atoms.", "run_times": ["r²SCAN and HSE06 on the channel in our DFT code, 2 runs (3 to 12 atoms): 22 to 28 s each on 16 vCPUs (AMD EPYC, Intel Xeon).", "melt, quench and vibrations of the glass with PET-MAD, 6 runs (105 atoms): 959 to 2,937 s each on 4 vCPUs (AMD EPYC, Intel Xeon).", "r²SCAN relaxation of the glass in our DFT code, 6 runs (105 atoms): 75 to 466 s each on 16 vCPUs (AMD EPYC, Intel Xeon).", "levels of the glass in our DFT code, once with HSE06 and twice with dielectric-dependent PBE0, 6 runs (105 atoms): 253 to 497 s each on 16 vCPUs (AMD EPYC).", "melt and quench of the film with PET-MAD, 16 runs (127 atoms): 1,315 to 2,535 s each on 4 vCPUs (AMD EPYC, Intel Xeon).", "relaxation of the sheet on the film with PET-MAD and D3, 16 runs (163 atoms): 338 to 581 s each on 4 vCPUs (AMD EPYC).", "r²SCAN+rVV10 relaxation of the stack in our DFT code, 16 runs (163 atoms): 59 to 122 s each on 16 vCPUs (AMD EPYC, Intel Xeon)."]}